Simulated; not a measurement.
{"subject": "Diffusion of Cl in place of Co, with one Co vacancy, along the coincidence interface of Si-terminated CoSi2(111) with two sheets of graphene", "series": ["Vacancies, alone or with a guest, diffusing along the coincidence interface of Si-terminated CoSi2(111) with two sheets of graphene, in which the moving element changes", "Diffusion of Cl in place of Co, with one Co vacancy, along interfaces of CoSi2 (fluorite), in which the liner or cap changes"], "method": "Plane-wave PAW r²SCAN+rVV10, at a cutoff of 510 eV, with no spin–orbit coupling, zero-point energy, tunnelling or entropy. The periodic cell has 192 sites and one defect, 11.3 Å from its images. Its size is fixed, as are the atoms at its second interface, 13.9 Å away through the CoSi2 and 6.7 Å on the other side. The sheets were kept from sliding as a whole. The perfect crystal's cell has 96 sites, and meshes that are about as dense. The perfect crystal's lowest form was also relaxed in r²SCAN in a cell of 324 sites. That changes its lowest energy by -0.16 eV in r²SCAN, and the segregation energies count from there. r²SCAN+rVV10, rev-vdW-DF2 and RPBE+D4 take r²SCAN's change. The perfect crystal's barriers are still the smaller cell's. A learned potential proposed the defect's forms and the hops between them, some of several atoms at once, from 4.5 Å into the CoSi2, where heights are negative, to 1.0 Å beyond the interface. The guest wasn't tried on the sites of the C or inside that, where it may lie lower. An optimiser of ours then relaxed on r²SCAN+rVV10's forces the forms that might be lowest, and the forms and saddles of the lowest routes, aiming at 0.03 eV/Å, on 4 k-points and with a Gaussian smearing of 0.25 eV. Those runs had no spin. It passed by those of the host's hops that the potential, corrected by the case's DFT results, put about 0.3 eV or more under their route's top. For some lesser hop it found only a path that stays under the route's top, and no saddle. Hops in which atoms pass from site to site in a ring round the cell, or that take an antisite about half its width from the rest of the defect, were left out. Each relaxed hop was traced from end to end, in steps that move no atom by more than about 1 Å, so a short one may have no points but its ends and its top. No frequencies were calculated. Each energy is a single point on 27 k-points, with a search for lower electronic states, extrapolated from a smearing of 0.15 eV. There the program solves a few k-points and interpolates to the rest, and the search's trials take a coarser mesh. The other methods are such single points on r²SCAN+rVV10's deciding structures, on 27 k-points, scaled to their own volume of CoSi2: rev-vdW-DF2 (390 eV, lengths × 1.0081) and RPBE+D4 (390 eV, lengths × 0.994). Lengths, charges and moments are r²SCAN+rVV10's. A route is a chain of hops that carries Cl on without end, at least partly along the named direction, and its migration barrier is its highest point over that defect's lowest form. A guest and its vacancy or extra atom travel together, within about half the cell's width, so routes on which they part are left out. Of the host's atoms only Co was sent from site to site, so forms and routes with antisites weren't sought, though any that turned up count. They could raise or lower the barrier. Each migration barrier counts from the lowest state in its own cell, so where the interface binds the mover it can have a higher one than the crystal and still carry more.", "known_errors": "In random cases without a gap, a second search, twice as hard and on another potential, changed the easiest direction's value by 0.03 eV on average (2% of the mean value), and by over 0.1 eV in 4 of 32, and the other direction's by 0.02 eV on average (1% of the mean value), and by over 0.1 eV in 3 of 32. In tests, mostly of metals' grain boundaries, a new search in a cell of about twice the area changed the easiest direction's value by 0.15 eV on average (8% of the mean value), and by over 0.1 eV in 7 of 12, and the other direction's by 0.13 eV on average (6% of the mean value), and by over 0.1 eV in 3 of 11. One ordered boundary or interface at 0 K isn't a real one, which is more disordered and has many routes. ", "lab_check": "This sort missed its lab check, of activation energies along wires' interfaces. Differences between liners or caps were off by 0.39 eV, or 128% of their measured size. Real liners and caps are often amorphous, and ours are crystals.", "clean_interface": {"method": "r²SCAN+rVV10", "surface_cells_of_wire_and_partner": [3, 7], "angle_between_their_shortest_lattice_vectors_deg": 10.9, "wire_strain_percent": 0, "partner_principal_strains_percent": [0.1, 0.1], "wire_thickness_A": 13.9, "partner_thickness_A": 6.7, "wire_atoms_in_a_full_layer": 27, "wire_atoms_added_at_the_interface": 0, "wires_outer_layers": [{"atoms": 27, "spacing_from_the_partners_first_layer_A": 4.1}], "pairs_across_the_interface": {"Co-C": {"shortest_A": 4.15}, "Si-C": {"shortest_A": 3.4}}, "a_layer_of_the_wire": "It has 3 planes, over which its values are means. The outermost plane is 3.41 Å from the partner's first layer.", "work_of_separation_J_m2": 0.4, "work_of_parting_one_layer_within_the_wire_J_m2": 3.67, "found_by": "learned potentials' searches over translations and the number of the wire's formula units, with the lowest forms relaxed in r²SCAN+rVV10. The orientation and termination were chosen, and the interface was kept sharp."}, "doubts": ["Some of these results are doubtful; see the notes after them."], "in_the_perfect_crystal": [{"defect": "Cl in place of Co, with one Co vacancy", "searched": {"PET-MAD": {"starts": 104, "forms": 31, "paths": 290}, "r²SCAN+rVV10": {"forms": 7, "paths": 5, "further_tops_looked_at": 4}}, "forms": [{"form": "A", "Cl": {"neighbours_A": {"Si": [2.46, 2.46, 2.58, 2.58, 2.58, 2.59, 2.78, 2.78]}, "next_atom_beyond_those_A": 3.56, "Voronoi_volume_A3": 15.2, "from_the_nearest_Co_site_A": 0.24, "Bader_charge_e": -0.91}, "emptiest_Co_site_before_it_was_emptied": {"neighbours_A": {"Si": [2.3, 2.3, 2.3, 2.3, 2.3, 2.3, 2.3, 2.3]}, "next_atom_beyond_those_A": 3.75, "Voronoi_volume_A3": 10.5}, "nearest_atom_to_that_site_now_A": 1.93, "Cl_to_that_A": 3.99, "over_the_lowest_form_eV": {"r²SCAN+rVV10": 0.0}}, {"form": "B", "Cl": {"neighbours_A": {"Si": [2.1]}, "next_atom_beyond_those_A": 2.68, "Voronoi_volume_A3": 18.2, "from_the_nearest_Co_site_A": 1.61, "Bader_charge_e": -0.84}, "antisites": ["Si on Co, 3.8 Å from the empty site"], "atoms_between_sites": ["Cl", "Co"], "element_of_the_empty_site": "Co", "emptiest_Co_site_before_it_was_emptied": {"neighbours_A": {"Si": [2.3, 2.3, 2.3, 2.3, 2.3, 2.3, 2.3, 2.3]}, "next_atom_beyond_those_A": 3.75, "Voronoi_volume_A3": 10.5}, "nearest_atom_to_that_site_now_A": 0.14, "Cl_to_that_A": 2.95, "host_atoms_well_off_their_sites": 2, "over_the_lowest_form_eV": {"r²SCAN+rVV10": 1.41}}, {"form": "C", "Cl": {"neighbours_A": {"Si": [2.21, 2.4, 2.41, 2.64, 2.73, 2.82]}, "next_atom_beyond_those_A": 2.91, "Voronoi_volume_A3": 15.3, "from_the_nearest_Co_site_A": 0.57, "Bader_charge_e": -0.99}, "emptiest_Co_site_before_it_was_emptied": {"neighbours_A": {"Si": [2.3, 2.3, 2.3, 2.3, 2.3, 2.3, 2.3, 2.3]}, "next_atom_beyond_those_A": 3.75, "Voronoi_volume_A3": 10.5}, "nearest_atom_to_that_site_now_A": 1.95, "Cl_to_that_A": 4.13, "host_atoms_well_off_their_sites": 1, "over_the_lowest_form_eV": {"r²SCAN+rVV10": 1.47}}], "main_hops": [{"hop": 1, "between_forms": ["C", "B"], "atoms_that_move_A": [["Cl", 2.74], ["Si", 2.16]], "Cl_at_the_top": {"neighbours_A": {"Si": [2.05, 2.31]}, "next_atom_beyond_those_A": 2.71, "Voronoi_volume_A3": 16.9, "Bader_charge_e": -0.96}, "top_over_its_two_ends_eV": {"r²SCAN+rVV10": [0.96, 1.02]}, "top_over_the_lowest_form_eV": {"r²SCAN+rVV10": 2.43}}, {"hop": 2, "between_forms": ["A", "C"], "atoms_that_move_A": [["Co", 2.51]], "Co_at_the_top": {"neighbours_A": {"Si": [2.12, 2.12, 2.14, 2.26]}, "next_atom_beyond_those_A": 2.7, "Voronoi_volume_A3": 13.3, "Bader_charge_e": -0.86}, "top_over_its_two_ends_eV": {"r²SCAN+rVV10": [2.75, 1.28]}, "top_over_the_lowest_form_eV": {"r²SCAN+rVV10": 2.75}}], "lowest_route_in_any_direction": {"hops_in_a_repeat": 23, "repeat_A": 3.75, "highest_hop": 2, "migration_barrier_eV": {"r²SCAN+rVV10": 2.75, "rev-vdW-DF2": 2.41, "RPBE+D4": 2.76}}}], "at_the_interface": [{"defect": "Cl in place of Co, with one Co vacancy", "searched": {"PET-MAD": {"starts": 256, "forms": 191, "paths": 529}, "r²SCAN+rVV10": {"forms": 38, "paths": 19, "further_tops_looked_at": 21}}, "forms": [{"form": "A", "Cl": {"height_A": -1.24, "neighbours_A": {"Co": [2.27], "Si": [2.36]}, "next_atom_beyond_those_A": 3.03, "Voronoi_volume_A3": 23.1, "from_the_nearest_Co_site_A": 2.1, "Bader_charge_e": -0.65}, "antisites": ["Si on Co, 3.8 Å from the empty site"], "atoms_between_sites": ["Cl"], "element_of_the_empty_site": "Co", "emptiest_Co_site_before_it_was_emptied": {"height_A": -2.36, "neighbours_A": {"Si": [2.26, 2.26, 2.27, 2.28, 2.3, 2.3, 2.3]}, "next_atom_beyond_those_A": 3.75, "Voronoi_volume_A3": 12.6}, "nearest_atom_to_that_site_now_A": 0.24, "Cl_to_that_A": 3.21, "host_atoms_well_off_their_sites": 1, "over_the_lowest_form_eV": {"r²SCAN+rVV10": 0.0}}, {"form": "B", "Cl": {"height_A": -1.23, "neighbours_A": {"Co": [2.27], "Si": [2.37]}, "next_atom_beyond_those_A": 3.03, "Voronoi_volume_A3": 23.1, "from_the_nearest_Co_site_A": 2.11, "Bader_charge_e": -0.65}, "antisites": ["Si on Co, 3.8 Å from the empty site"], "atoms_between_sites": ["Cl"], "element_of_the_empty_site": "Co", "emptiest_Co_site_before_it_was_emptied": {"height_A": -2.36, "neighbours_A": {"Si": [2.26, 2.26, 2.27, 2.28, 2.3, 2.3, 2.3]}, "next_atom_beyond_those_A": 3.75, "Voronoi_volume_A3": 12.6}, "nearest_atom_to_that_site_now_A": 0.24, "Cl_to_that_A": 3.2, "host_atoms_well_off_their_sites": 1, "over_the_lowest_form_eV": {"r²SCAN+rVV10": 0.0}}, {"form": "C", "Cl": {"height_A": -1.23, "neighbours_A": {"Co": [2.27], "Si": [2.37]}, "next_atom_beyond_those_A": 3.02, "Voronoi_volume_A3": 23.2, "from_the_nearest_Co_site_A": 2.13, "Bader_charge_e": -0.64}, "antisites": ["Si on Co, 3.8 Å from the empty site"], "atoms_between_sites": ["Cl"], "element_of_the_empty_site": "Co", "emptiest_Co_site_before_it_was_emptied": {"height_A": -2.36, "neighbours_A": {"Si": [2.26, 2.26, 2.27, 2.28, 2.3, 2.3, 2.3]}, "next_atom_beyond_those_A": 3.75, "Voronoi_volume_A3": 12.6}, "nearest_atom_to_that_site_now_A": 0.24, "Cl_to_that_A": 3.2, "host_atoms_well_off_their_sites": 1, "over_the_lowest_form_eV": {"r²SCAN+rVV10": 0.02}}, {"form": "D", "Cl": {"height_A": -0.86, "neighbours_A": {"Si": [2.25, 2.55]}, "next_atom_beyond_those_A": 2.89, "Voronoi_volume_A3": 23.1, "from_the_nearest_Co_site_A": 1.51, "Bader_charge_e": -0.75}, "antisites": ["Si on Co, 2.3 Å from the empty site"], "atoms_between_sites": ["Cl"], "element_of_the_empty_site": "Si", "emptiest_Co_site_before_it_was_emptied": {"height_A": -2.36, "neighbours_A": {"Si": [2.26, 2.26, 2.27, 2.28, 2.3, 2.3, 2.3]}, "next_atom_beyond_those_A": 3.75, "Voronoi_volume_A3": 12.6}, "nearest_atom_to_that_site_now_A": 0.38, "Cl_to_that_A": 4.2, "host_atoms_well_off_their_sites": 1, "over_the_lowest_form_eV": {"r²SCAN+rVV10": 0.29}}, {"form": "E", "Cl": {"height_A": -0.86, "neighbours_A": {"Si": [2.14]}, "next_atom_beyond_those_A": 2.86, "Voronoi_volume_A3": 26.4, "from_the_nearest_Co_site_A": 1.51, "Bader_charge_e": -0.78}, "antisites": ["Si on Co, 2.3 Å from the empty site", "Si on Co, 5.8 Å from the empty site"], "atoms_between_sites": ["Cl", "Co"], "element_of_the_empty_site": "Si", "emptiest_Co_site_before_it_was_emptied": {"height_A": -2.36, "neighbours_A": {"Si": [2.26, 2.26, 2.27, 2.28, 2.3, 2.3, 2.3]}, "next_atom_beyond_those_A": 3.75, "Voronoi_volume_A3": 12.6}, "nearest_atom_to_that_site_now_A": 0.22, "Cl_to_that_A": 4.01, "host_atoms_well_off_their_sites": 3, "over_the_lowest_form_eV": {"r²SCAN+rVV10": 1.44}}, {"form": "F", "Cl": {"height_A": -0.84, "neighbours_A": {"Co": [2.17], "Si": [2.44]}, "next_atom_beyond_those_A": 2.75, "Voronoi_volume_A3": 19.8, "from_the_nearest_Co_site_A": 1.54, "Bader_charge_e": -0.62}, "antisites": ["Co on Si, 2.3 Å from the empty site"], "atoms_between_sites": ["Cl", "Si"], "element_of_the_empty_site": "Co", "emptiest_Co_site_before_it_was_emptied": {"height_A": -2.36, "neighbours_A": {"Si": [2.26, 2.26, 2.27, 2.28, 2.3, 2.3, 2.3]}, "next_atom_beyond_those_A": 3.75, "Voronoi_volume_A3": 12.6}, "nearest_atom_to_that_site_now_A": 2.1, "Cl_to_that_A": 3.81, "host_atoms_well_off_their_sites": 2, "over_the_lowest_form_eV": {"r²SCAN+rVV10": 1.65}}], "main_hops": [{"hop": 1, "between_forms": ["C", "F"], "atoms_that_move_A": [["Co", 2.06], ["Cl", 1.77]], "Cl_at_the_top": {"height_A": -0.66, "neighbours_A": {"Co": [2.16], "Si": [2.22]}, "next_atom_beyond_those_A": 2.73, "Voronoi_volume_A3": 20.2, "Bader_charge_e": -0.72, "moment_muB": 0.03}, "top_over_its_two_ends_eV": {"r²SCAN+rVV10": [2.12, 0.49]}, "top_over_the_lowest_form_eV": {"r²SCAN+rVV10": 2.14}}, {"hop": 2, "between_forms": ["one that isn't listed", "one that isn't listed"], "atoms_that_move_A": [["Co", 2.15], ["Si", 1.86]], "Co_at_the_top": {"height_A": -1.64, "neighbours_A": {"Si": [2.13, 2.19, 2.22, 2.29]}, "next_atom_beyond_those_A": 2.94, "Voronoi_volume_A3": 15.9, "Bader_charge_e": -0.59, "moment_muB": 1.03}, "top_over_the_lowest_form_eV": {"r²SCAN+rVV10": 2.35}}, {"hop": 3, "between_forms": ["one that isn't listed", "one that isn't listed"], "atoms_that_move_A": [["Co", 1.88], ["Si", 1.35]], "Co_at_the_top": {"height_A": -1.74, "neighbours_A": {"Si": [2.12, 2.16, 2.2, 2.22]}, "next_atom_beyond_those_A": 2.95, "Voronoi_volume_A3": 15.8, "moment_muB": 0.93}, "top_over_the_lowest_form_eV": {"r²SCAN+rVV10": 2.43}}, {"hop": 4, "between_forms": ["E", "D"], "atoms_that_move_A": [["Co", 2.31], ["Si", 2.02]], "Co_at_the_top": {"height_A": -1.46, "neighbours_A": {"Si": [2.15, 2.16, 2.16, 2.28]}, "next_atom_beyond_those_A": 2.92, "Voronoi_volume_A3": 15.5, "Bader_charge_e": -0.61, "moment_muB": 1.04}, "top_over_its_two_ends_eV": {"r²SCAN+rVV10": [1.03, 2.18]}, "top_over_the_lowest_form_eV": {"r²SCAN+rVV10": 2.47}}], "lowest_route_along_[-101]": {"highest_hop": 4, "migration_barrier_eV": {"r²SCAN+rVV10": 2.47, "rev-vdW-DF2": 2.2, "RPBE+D4": 2.22}}, "lowest_route_along_[1-21]": {"highest_hop": 4, "migration_barrier_eV": {"r²SCAN+rVV10": 2.47, "rev-vdW-DF2": 2.2, "RPBE+D4": 2.22}}}], "result": {"in the perfect crystal": {"migration_barrier_eV": {"r²SCAN+rVV10": 2.75, "rev-vdW-DF2": 2.41, "RPBE+D4": 2.76}}, "along [-101]": {"migration_barrier_eV": {"r²SCAN+rVV10": 2.47, "rev-vdW-DF2": 2.2, "RPBE+D4": 2.22}}, "along [1-21]": {"migration_barrier_eV": {"r²SCAN+rVV10": 2.47, "rev-vdW-DF2": 2.2, "RPBE+D4": 2.22}}, "segregation_energy_eV_negative_if_bound": {"r²SCAN+rVV10": -3.77, "rev-vdW-DF2": -3.28, "RPBE+D4": -4.06}, "easiest_top_over_the_lowest_state_in_the_perfect_crystal_eV": {"r²SCAN+rVV10": -1.3, "rev-vdW-DF2": -1.08, "RPBE+D4": -1.84}, "easiest_direction_less_the_perfect_crystal_eV": {"r²SCAN+rVV10": -0.28, "rev-vdW-DF2": -0.21, "RPBE+D4": -0.54}, "agreement": "The methods agree on the sign. In r²SCAN+rVV10, rev-vdW-DF2 and RPBE+D4 the migration barrier is lower along the interface. They span 0.33 eV, or 61% of the largest.", "with_the_segregation_energy_counted": {"about": "That difference plus the segregation energy is the change in the activation energy of the flux that this defect carries, while it's dilute and in equilibrium with the perfect crystal. A strongly bound one soon fills its sites, and then gains less. Another defect may carry more.", "easiest_direction_less_the_perfect_crystal_eV": {"r²SCAN+rVV10": -4.05, "rev-vdW-DF2": -3.48, "RPBE+D4": -4.59}, "agreement": "The methods agree on the sign. In r²SCAN+rVV10, rev-vdW-DF2 and RPBE+D4 that flux has a lower activation energy along the interface. They span 1.11 eV, or 24% of the largest."}, "log10_rates": {"about": "The common logarithm of (kT/h) exp(−E/kT), per second, with that migration barrier as E. The prefactor is assumed, and entropies and correlation are left out, so it may be off by a few powers of ten. It's for a defect that is already there.", "at_100_C": {"easiest direction": {"r²SCAN+rVV10": -20.5, "rev-vdW-DF2": -16.8, "RPBE+D4": -17.1, "spread": 3.7}, "perfect crystal": {"r²SCAN+rVV10": -24.3, "rev-vdW-DF2": -19.7, "RPBE+D4": -24.4, "spread": 4.7}}, "at_400_C": {"easiest direction": {"r²SCAN+rVV10": -5.3, "rev-vdW-DF2": -3.3, "RPBE+D4": -3.5, "spread": 2.0}, "perfect crystal": {"r²SCAN+rVV10": -7.4, "rev-vdW-DF2": -4.9, "RPBE+D4": -7.5, "spread": 2.6}}}}, "structures": {"of": "Cl in place of Co, with one Co vacancy, at the interface, relaxed in r²SCAN+rVV10", "cell_A": [[5.6295, 9.7506, 0.0], [-11.259, 0.0, 0.0], [0.0, 0.0, 20.6422]], "interface_at_z_A": 10.32, "symbols": "Si Si Si Si Si Si C C C C C C C C C C C C C C Si Si Si Si Si Si C C C C C C C C C C C C C C Si Si Si Si Si Si C C C C C C C C C C C C C C Co Co Co Co Co Co Co Co Co Si Si Si Si Si Si Si Si Si Si Si Si Si Si Si Si Si Si C C C C C C C C C C C C C C Si Si Si Si Si Si Si Si Si Si Si Si Si Si Si Si Si Si C C C C C C C C C C C C C C Si Si Si Si Si Si Si Si Si Si Si Si Si Si Si Si Si Si C C C C C C C C C C C C C C Co Co Co Co Co Co Co Co Co Co Co Co Co Co Co Co Co Co Co Co Co Co Co Co Co Cl", "lowest_form_A": [[-3.5, 3.55, 18.77], [-5.38, 6.8, 18.77], [-1.63, 6.8, 18.77], [-5.38, 4.63, 20.19], [-1.63, 4.63, 20.19], [-3.5, 7.88, 20.19], [-1.63, 4.63, 15.36], [-1.89, 3.24, 15.36], [-4.04, 5.1, 15.36], [-4.31, 3.7, 15.36], [-3.24, 2.78, 15.37], [-3.5, 7.88, 15.37], [-0.82, 2.31, 15.36], [-1.09, 0.92, 15.36], [-0.02, 6.49, 15.36], [-0.29, 5.1, 15.36], [-4.84, 7.42, 15.37], [-5.11, 6.02, 15.36], [-2.43, 6.95, 15.37], [-2.7, 5.56, 15.36], [2.12, 0.3, 18.77], [0.25, 3.55, 18.77], [4.0, 3.55, 18.77], [0.25, 1.38, 20.19], [4.0, 1.38, 20.19], [2.13, 4.63, 20.19], [4.0, 1.38, 15.36], [3.74, -0.01, 15.36], [1.59, 1.85, 15.36], [1.32, 0.45, 15.36], [2.39, -0.48, 15.37], [2.13, 4.63, 15.37], [4.81, -0.94, 15.36], [4.54, -2.33, 15.36], [5.61, 3.24, 15.36], [5.34, 1.85, 15.36], [0.79, 4.17, 15.37], [0.52, 2.78, 15.36], [3.2, 3.7, 15.37], [2.93, 2.31, 15.36], [2.12, 6.8, 18.77], [0.25, 10.05, 18.77], [4.0, 10.05, 18.77], [0.25, 7.88, 20.19], [4.0, 7.88, 20.19], [2.13, 11.13, 20.19], [4.0, 7.88, 15.36], [3.74, 6.49, 15.36], [1.59, 8.35, 15.36], [1.32, 6.95, 15.36], [2.39, 6.02, 15.37], [2.13, 11.13, 15.37], [4.81, 5.56, 15.36], [4.54, 4.17, 15.36], [5.61, 9.74, 15.36], [5.34, 8.35, 15.36], [0.79, 10.67, 15.37], [0.52, 9.28, 15.36], [3.2, 10.2, 15.37], [2.93, 8.81, 15.36], [-5.38, 8.97, 19.42], [-1.63, 2.47, 19.42], [-3.5, 5.71, 19.42], [0.25, 5.72, 19.42], [4.0, -0.78, 19.42], [2.13, 2.46, 19.42], [0.25, 12.22, 19.42], [4.0, 5.72, 19.42], [2.13, 8.96, 19.42], [-1.62, 2.46, 1.06], [-3.5, 5.72, 1.07], [-5.38, 8.97, 1.06], [-3.5, 3.55, 2.57], [-5.38, 6.8, 2.62], [-1.63, 6.8, 2.57], [-5.4, 4.65, 4.16], [-1.63, 4.63, 4.11], [-3.5, 7.88, 4.14], [-1.66, 2.48, 5.59], [-3.5, 5.7, 5.65], [-5.39, 8.96, 5.72], [-3.5, 3.52, 7.12], [-5.35, 6.86, 7.23], [-1.58, 6.78, 7.14], [-5.39, 4.59, 8.54], [-1.6, 4.79, 8.71], [-3.34, 7.74, 8.59], [-1.63, 4.63, 12.02], [-2.97, 4.17, 12.02], [-4.04, 5.1, 12.02], [-5.38, 4.63, 12.02], [-3.24, 2.78, 12.03], [-4.58, 8.81, 12.04], [-0.82, 2.31, 12.05], [-2.16, 1.85, 12.04], [-0.02, 6.49, 12.03], [-1.36, 6.03, 12.03], [-4.84, 7.42, 12.03], [-0.55, 3.7, 12.03], [-2.43, 6.96, 12.03], [-3.77, 6.49, 12.03], [4.0, -0.78, 1.07], [2.12, 2.46, 1.06], [0.25, 5.71, 1.07], [2.12, 0.3, 2.63], [0.25, 3.54, 2.6], [4.0, 3.54, 2.59], [0.25, 1.38, 4.12], [3.98, 1.37, 4.16], [2.11, 4.62, 4.15], [4.02, -0.8, 5.63], [2.12, 2.47, 5.69], [0.26, 5.71, 5.65], [2.19, 0.26, 7.2], [0.32, 3.58, 7.17], [3.98, 3.53, 7.19], [-1.55, 2.39, 8.18], [4.1, 1.38, 8.56], [2.18, 4.65, 8.6], [4.0, 1.38, 12.03], [2.66, 0.92, 12.05], [1.59, 1.85, 12.06], [0.25, 1.38, 12.07], [2.39, -0.47, 12.04], [1.05, 5.56, 12.02], [4.81, -0.94, 12.03], [3.47, -1.4, 12.04], [5.61, 3.24, 12.02], [4.27, 2.78, 12.02], [0.78, 4.17, 12.03], [5.08, 0.45, 12.03], [3.2, 3.7, 12.02], [1.86, 3.24, 12.04], [4.0, 5.72, 1.07], [2.13, 8.96, 1.07], [0.24, 12.22, 1.07], [2.13, 6.8, 2.57], [0.25, 10.05, 2.57], [4.01, 10.05, 2.62], [0.26, 7.87, 4.13], [4.0, 7.89, 4.14], [2.12, 11.12, 4.11], [4.0, 5.7, 5.65], [2.11, 8.96, 5.65], [0.24, 12.21, 5.62], [2.12, 6.78, 7.17], [0.25, 10.01, 7.15], [3.99, 9.96, 7.16], [0.27, 7.87, 8.58], [3.9, 7.79, 8.61], [1.97, 11.06, 8.7], [4.0, 7.88, 12.02], [2.66, 7.42, 12.02], [1.59, 8.35, 12.03], [0.25, 7.88, 12.03], [2.39, 6.03, 12.02], [1.05, 12.06, 12.03], [4.81, 5.56, 12.02], [3.47, 5.1, 12.02], [5.61, 9.74, 12.06], [4.27, 9.28, 12.04], [0.78, 10.67, 12.03], [5.08, 6.95, 12.02], [3.2, 10.2, 12.04], [1.86, 9.74, 12.03], [-3.51, 7.89, 1.85], [-5.38, 4.64, 1.86], [-1.62, 4.63, 1.83], [-1.62, 6.78, 4.87], [-3.51, 3.55, 4.86], [-5.38, 6.83, 4.94], [-3.5, 5.65, 7.96], [2.12, 4.63, 1.85], [0.26, 1.38, 1.84], [3.99, 1.38, 1.86], [3.98, 3.54, 4.89], [2.08, 0.29, 4.97], [0.23, 3.53, 4.92], [0.27, 5.7, 7.94], [3.99, -0.8, 7.94], [2.14, 2.44, 8.0], [2.14, 11.13, 1.83], [0.25, 7.88, 1.83], [4.01, 7.89, 1.85], [4.01, 10.06, 4.93], [2.13, 6.79, 4.88], [0.25, 10.04, 4.87], [0.29, 12.21, 7.91], [4.05, 5.72, 7.95], [2.16, 8.97, 7.96], [-4.72, 10.61, 9.09]], "top_of_the_easiest_route_A": [[-3.5, 3.55, 18.77], [-5.38, 6.8, 18.77], [-1.63, 6.8, 18.77], [-5.38, 4.63, 20.19], [-1.63, 4.63, 20.19], [-3.5, 7.88, 20.19], [-1.63, 4.63, 15.36], [-1.89, 3.24, 15.36], [-4.04, 5.1, 15.36], [-4.31, 3.7, 15.36], [-3.24, 2.78, 15.37], [-3.5, 7.88, 15.37], [-0.82, 2.31, 15.36], [-1.09, 0.92, 15.36], [-0.02, 6.49, 15.36], [-0.29, 5.1, 15.36], [-4.84, 7.42, 15.37], [-5.11, 6.02, 15.36], [-2.43, 6.95, 15.37], [-2.7, 5.56, 15.36], [2.12, 0.3, 18.77], [0.25, 3.55, 18.77], [4.0, 3.55, 18.77], [0.25, 1.38, 20.19], [4.0, 1.38, 20.19], [2.13, 4.63, 20.19], [4.0, 1.38, 15.36], [3.74, -0.01, 15.36], [1.59, 1.85, 15.36], [1.32, 0.45, 15.36], [2.39, -0.48, 15.37], [2.13, 4.63, 15.37], [4.81, -0.94, 15.36], [4.54, -2.33, 15.36], [5.61, 3.24, 15.36], [5.34, 1.85, 15.36], [0.79, 4.17, 15.37], [0.52, 2.78, 15.36], [3.2, 3.7, 15.37], [2.93, 2.31, 15.36], [2.12, 6.8, 18.77], [0.25, 10.05, 18.77], [4.0, 10.05, 18.77], [0.25, 7.88, 20.19], [4.0, 7.88, 20.19], [2.13, 11.13, 20.19], [4.0, 7.88, 15.36], [3.74, 6.49, 15.36], [1.59, 8.35, 15.36], [1.32, 6.95, 15.36], [2.39, 6.02, 15.37], [2.13, 11.13, 15.37], [4.81, 5.56, 15.36], [4.54, 4.17, 15.36], [5.61, 9.74, 15.36], [5.34, 8.35, 15.36], [0.79, 10.67, 15.37], [0.52, 9.28, 15.36], [3.2, 10.2, 15.37], [2.93, 8.81, 15.36], [-5.38, 8.97, 19.42], [-1.63, 2.47, 19.42], [-3.5, 5.71, 19.42], [0.25, 5.72, 19.42], [4.0, -0.78, 19.42], [2.13, 2.46, 19.42], [0.25, 12.22, 19.42], [4.0, 5.72, 19.42], [2.13, 8.96, 19.42], [-1.64, 2.47, 1.06], [-3.52, 5.71, 1.06], [-5.39, 8.97, 1.06], [-3.51, 3.55, 2.59], [-5.39, 6.8, 2.6], [-1.64, 6.8, 2.54], [-5.4, 4.63, 4.13], [-1.65, 4.61, 4.14], [-3.54, 7.88, 4.11], [-1.66, 2.44, 5.64], [-3.51, 5.72, 5.62], [-5.36, 8.97, 5.68], [-3.53, 3.56, 7.19], [-5.4, 6.87, 7.16], [-1.6, 6.8, 7.11], [-5.05, 4.64, 8.84], [-1.69, 4.66, 8.54], [-3.42, 7.89, 8.62], [-1.63, 4.62, 12.03], [-2.97, 4.16, 12.05], [-4.04, 5.09, 12.1], [-5.38, 4.62, 12.11], [-3.24, 2.76, 12.05], [-4.58, 8.8, 12.28], [-0.82, 2.3, 12.08], [-2.16, 1.84, 12.07], [-0.02, 6.48, 12.04], [-1.36, 6.02, 12.04], [-4.84, 7.41, 12.23], [-0.56, 3.69, 12.03], [-2.43, 6.94, 12.1], [-3.77, 6.48, 12.15], [4.0, -0.77, 1.06], [2.12, 2.46, 1.06], [0.24, 5.72, 1.06], [2.12, 0.3, 2.56], [0.24, 3.54, 2.59], [4.0, 3.56, 2.63], [0.23, 1.36, 4.09], [4.02, 1.41, 4.12], [2.09, 4.62, 4.1], [4.02, -0.78, 5.6], [2.11, 2.46, 5.62], [0.19, 5.7, 5.58], [2.12, 0.2, 7.06], [0.15, 3.54, 7.18], [3.91, 3.43, 7.16], [1.89, 2.23, 8.26], [4.07, 1.27, 8.72], [1.9, 4.73, 8.78], [4.0, 1.37, 12.08], [2.66, 0.91, 12.14], [1.59, 1.84, 12.12], [0.25, 1.37, 12.15], [2.39, -0.49, 12.2], [1.05, 5.55, 12.04], [4.8, -0.95, 12.08], [3.46, -1.41, 12.13], [5.61, 3.23, 12.08], [4.27, 2.76, 12.08], [0.79, 4.16, 12.04], [5.08, 0.44, 12.07], [3.2, 3.69, 12.07], [1.86, 3.23, 12.07], [4.0, 5.71, 1.06], [2.12, 8.97, 1.06], [0.25, 12.22, 1.07], [2.12, 6.8, 2.56], [0.25, 10.06, 2.6], [4.0, 10.05, 2.57], [0.23, 7.91, 4.12], [3.97, 7.86, 4.1], [2.14, 11.13, 4.14], [3.96, 5.75, 5.62], [2.13, 8.96, 5.66], [0.24, 12.23, 5.7], [1.98, 6.8, 7.06], [0.3, 10.04, 7.21], [3.95, 10.07, 7.12], [0.21, 7.88, 8.57], [3.91, 6.99, 8.48], [2.05, 11.13, 8.6], [4.0, 7.87, 12.15], [2.66, 7.41, 12.08], [1.59, 8.34, 12.06], [0.25, 7.87, 12.05], [2.39, 6.02, 12.07], [1.05, 12.05, 12.06], [4.81, 5.55, 12.12], [3.47, 5.09, 12.08], [5.61, 9.73, 12.25], [4.27, 9.27, 12.17], [0.79, 10.66, 12.05], [5.08, 6.94, 12.18], [3.2, 10.19, 12.09], [1.86, 9.73, 12.06], [-3.52, 7.89, 1.83], [-5.39, 4.63, 1.85], [-1.63, 4.63, 1.84], [-1.65, 6.8, 4.82], [-3.53, 3.54, 4.91], [-5.42, 6.79, 4.92], [-1.7, 2.44, 7.92], [-3.52, 5.83, 7.91], [2.12, 4.63, 1.83], [0.24, 1.38, 1.82], [4.0, 1.4, 1.84], [3.97, 3.59, 4.96], [2.13, 0.32, 4.85], [0.24, 3.51, 4.91], [0.22, 5.7, 7.87], [3.98, -0.78, 7.91], [2.12, 11.14, 1.85], [0.24, 7.89, 1.84], [4.0, 7.88, 1.83], [4.02, 10.01, 4.88], [2.09, 6.78, 4.86], [0.27, 10.08, 4.93], [0.15, 12.29, 8.06], [4.05, 4.74, 8.86], [2.26, 8.85, 7.98], [-5.01, 8.96, 9.54]]}, "notes_on_the_results": {"doubts": ["For Cl in place of Co, with one Co vacancy, at the interface: its lowest form has an atom on another element's site, and might come apart. Such forms weren't sought systematically, so other cells may have one that was missed. In r²SCAN+rVV10, at the relaxations' settings, it lies 0.60 eV under the lowest relaxed form with none, from which its barriers would be that much lower. The relaxed hops of its routes don't pass that form, so its barriers assume equilibrium between the forms, and leaving it may take more.", "For Cl in place of Co, with one Co vacancy, at the interface: its route along [-101] passes a form with an atom on another element's site, and such routes weren't sought systematically.", "For Cl in place of Co, with one Co vacancy, at the interface: its route along [1-21] passes a form with an atom on another element's site, and such routes weren't sought systematically.", "For Cl in place of Co, with one Co vacancy, at the interface: the final single point at its highest point along [-101] is magnetic, which lowers it by 0.08 eV in r²SCAN+rVV10, and it wasn't relaxed in that state.", "For Cl in place of Co, with one Co vacancy, at the interface: the final single point at its highest point along [1-21] is magnetic, which lowers it by 0.08 eV in r²SCAN+rVV10, and it wasn't relaxed in that state.", "For Cl in place of Co, with one Co vacancy, in the perfect crystal: its route in any direction passes a form with an atom on another element's site, and such routes weren't sought systematically.", "For Cl in place of Co, with one Co vacancy, in the perfect crystal: in RPBE+D4, the program warns that its dispersion energy at its highest point in any direction may not compare with other structures'.", "At the interface a lone Co vacancy's lowest route passes through antisites in r²SCAN+rVV10. Those weren't sought systematically beside the guest, so the guest's barrier may be too high, and its values don't compare with that vacancy's."]}, "run_times": ["r²SCAN+rVV10 stresses of the perfect crystal, for its lattice, in the DFT code (3 atoms): 8 s on 16 vCPUs (AMD EPYC).", "search for forms and paths on the learned potential PET-MAD (191 atoms): 23,515 s on 16 vCPUs (AMD EPYC 9755).", "r²SCAN+rVV10 relaxations of forms, paths and saddles in the DFT code, 18 runs (191 atoms): 10 to 284 s each on one H100.", "force constants on the learned potential PET-MAD, from which DFT's optimiser starts, 11 runs (191 atoms): 160 to 927 s each on 8 vCPUs (AMD EPYC 9755).", "search for forms and paths on the learned potential PET-MAD, 20 runs (95 to 191 atoms): 9 to 5,508 s each on 8 vCPUs (AMD EPYC 9755).", "r²SCAN+rVV10 single point, with a search for lower electronic states, in the DFT code, 11 runs (191 to 192 atoms): 34 to 57 s each on one H100.", "rev-vdW-DF2 stresses of the perfect crystal, for its lattice, in the DFT code (3 atoms): 11 s on 16 vCPUs (AMD EPYC).", "rev-vdW-DF2 single point, with a search for lower electronic states, in the DFT code, 4 runs (191 atoms): 22 to 23 s each on one H100.", "RPBE+D4 stresses of the perfect crystal, for its lattice, in the DFT code (3 atoms): 8 s on 16 vCPUs (AMD EPYC).", "RPBE+D4 single point, with a search for lower electronic states, in the DFT code, 5 runs (191 to 192 atoms): 20 to 33 s each on one H100.", "rev-vdW-DF2 single point, with a search for lower electronic states, in the DFT code (192 atoms): 20 s on one H200.", "r²SCAN+rVV10 relaxations of forms, paths and saddles in the DFT code, 12 runs (95 atoms): 102 to 1,138 s each on 8 vCPUs (AMD EPYC 9755).", "r²SCAN+rVV10 single point, with a search for lower electronic states, in the DFT code, 6 runs (95 to 96 atoms): 513 to 1,166 s each on 8 vCPUs (AMD EPYC, AMD EPYC 9755).", "rev-vdW-DF2 single point, with a search for lower electronic states, in the DFT code, 3 runs (95 to 96 atoms): 200 to 480 s each on 8 vCPUs (AMD EPYC, AMD EPYC 9755).", "RPBE+D4 single point, with a search for lower electronic states, in the DFT code, 3 runs (95 to 96 atoms): 234 to 303 s each on 8 vCPUs (AMD EPYC, AMD EPYC 9755).", "r²SCAN relaxation (95 atoms): 104 s on 8 vCPUs (AMD EPYC 9755).", "r²SCAN single point, with a search for lower electronic states, in the DFT code, 2 runs (95 to 96 atoms): 340 to 526 s each on 8 vCPUs (AMD EPYC, AMD EPYC 9755).", "r²SCAN relaxation (323 atoms): 13 s on one H100.", "r²SCAN single point, with a search for lower electronic states, in the DFT code, 2 runs (323 to 324 atoms): 81 to 91 s each on one H100."]}